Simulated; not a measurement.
{"formula": "Ho2Co3Ga9", "space_group": "Cmcm", "property": "relaxed structure and formation energy", "method": {"name": "r²SCAN", "program": "our DFT code", "known_error": "On compounds of trivalent lanthanides with 4f in the core in our tests, it missed measured volumes by 1.5% and five formation enthalpies by 0.1 eV per atom on average. Its competing phases and elements may have used any of our builds. Put on one zero, their energies agreed within 0.13 meV per atom in nine of ten, but about one magnetic run in fifty ended in another state."}, "notes": ["A learned potential took the relaxation's first steps, and DFT finished it. No distortion of lower symmetry was looked for, except any that an order of spins or orbitals brings, so the crystal may be unstable against one.", "The hull is built from a list of measured and predicted phases of these elements, in the same method. Most of those were relaxed by a learned potential and then loosely by DFT, which in a few left the potential's cell as it was.", "The states at the Fermi level are averaged over about 0.1 eV.", "A label such as Co1 counts that element's sites, in the structure's order.", "The formation energy is relative to hcp Ho (taken without spin, though weak 5d moments would lower that metal by about 20 meV per atom in r²SCAN with 4f frozen), ferromagnetic fcc Co (lower in r²SCAN than its usual form) and α-Ga.", "Our list of phases has no other structure of this formula, so none was compared.", "Ho is calculated as trivalent, with its 4f electrons held in the core, so their moment and levels are left out. Its PAW file is pslibrary's, regenerated with an added f projector that was set by agreement with VASP.", "Holding 4f in the core leaves false steps in formation energy from one lanthanide to the next. The energy above the hull mostly cancels these steps. r²SCAN puts the magnetic metals Cr, Fe and Co too low in energy beside many of their compounds, so one that has been made can seem unstable, most of all where that element is among its competing phases. In our tests, the formation energies of CoSb, Co₂P, Zr₂Co, HfCo₂, FeGe, FeSi and Cr₃Si lay about 0.1 to 0.2 eV per atom above measured ones, but those of Pt's alloys with Cr or Fe (CrPt₃, FePt, FePt₃ and Fe₃Pt) lay about as far below. A frozen 4f shell overstates the lanthanides' contraction."], "structure": {"cell": {"a": 12.568, "b": 7.28, "c": 9.33}, "sites": [["Ho", "8g", 0.1649, 0.1673, 0.25], ["Co", "4a", 0, 0, 0], ["Co", "8e", 0.329, 0, 0], ["Ga", "4c", 0, 0.8781, 0.25], ["Ga", "8f", 0, 0.335, 0.0594], ["Ga", "8g", 0.1065, 0.5582, 0.25], ["Ga", "16h", 0.1663, 0.1676, 0.5706]], "relaxed_in": "r²SCAN", "before_relaxation": {"source": "a calculated one from the Materials Project", "space_group": "Cmcm", "cell": {"a": 12.555, "b": 7.284, "c": 9.34}, "sites": [["Ho", "8g", 0.1646, 0.167, 0.25], ["Co", "4a", 0, 0, 0], ["Co", "8e", 0.3289, 0, 0], ["Ga", "4c", 0, 0.8777, 0.25], ["Ga", "8f", 0, 0.3346, 0.0588], ["Ga", "8g", 0.1065, 0.5577, 0.25], ["Ga", "16h", 0.1665, 0.1678, 0.5706]]}}, "values": {"formation_energy_eV_per_atom": -0.464, "energy_above_hull_meV_per_atom": 0, "band_gap_eV": 0.0, "states_at_fermi_level_per_eV_per_atom": 0.35, "unenhanced_sommerfeld_coefficient_mJ_per_K2_per_mol_of_atoms": 0.83, "density_g_per_cm3": 8.82, "volume_Å3_per_atom": 15.24, "magnetic_order_without_4f_moments": "none", "dimensions_of_bonding": 3, "is_polar": false, "nearest_neighbours_Å": {"Co–Ga": 2.47, "Ho–Ga": 2.94}, "neighbours": {"Ho": "11 Ga at 2.94 to 2.99 Å", "Co1 and Co2": "8 Ga at 2.47 to 2.52 Å", "Ga1 and Ga3": "2 Co at 2.50 to 2.51 Å, 6 Ga at 2.68 to 2.76 Å and 2 Ho at 2.94 to 2.98 Å", "Ga2": "3 Co (1 at 2.50 and 2 at 2.52 Å), 5 Ga (1 at 2.65, 2 at 2.71 and 2 at 2.76 Å) and 2 Ho at 2.99 Å", "Ga4": "3 Co (1 at 2.47 and 2 at 2.51 Å), 5 Ga at 2.70 to 2.77 Å and 3 Ho (2 at 2.96 and 1 at 2.99 Å)"}, "shortest_distances_of_other_pairs_Å": {"Ho–Co": 3.34}, "lowest_mixture_of_other_formulas": [{"formula": "Ho4Co3Ga16", "space_group": "P4/mmm", "share_of_atoms": 0.758, "formation_energy_eV_per_atom": -0.521, "structure_is_from": "the Materials Project"}, {"formula": "HoCo6Ga6", "space_group": "Immm", "share_of_atoms": 0.143, "formation_energy_eV_per_atom": -0.316, "structure_is_from": "the Materials Project"}, {"formula": "CoGa", "space_group": "Pm-3m", "share_of_atoms": 0.099, "formation_energy_eV_per_atom": -0.189, "structure_is_from": "the Materials Project"}], "energy_above_that_mixture_meV_per_atom": -5}, "notes_on_the_results": {"notes": ["The relaxed crystal is itself among the listed phases, one from the Materials Project, and the Materials Project or the COD lists a sample in its space group.", "No lower state came from starting with parallel or opposed spins."]}, "run_times": {"relaxation_and_ground_state": ["The learned potential PET-OMat, first guess at the structure, which DFT may not use (28 atoms): 11 s on 4 vCPUs (AMD EPYC).", "Our DFT code, r²SCAN single point (28 atoms, 24 k-points, spin-polarised): 46 s on 4 vCPUs (AMD EPYC).", "Our DFT code, r²SCAN single point, 10 runs: from 11 s (28 atoms, 96 k-points, light settings) to 61 s (56 atoms, 48 k-points, spin-polarised, light settings) on 16 vCPUs (AMD EPYC), summing to 5.1 min.", "Our DFT code, r²SCAN relaxation (28 atoms, 96 k-points, 5 steps): 24 s on 16 vCPUs (AMD EPYC).", "Our DFT code, r²SCAN single point with band energies (28 atoms, 128 k-points, bands at 134 k-points): 48 s on 16 vCPUs (AMD EPYC).", "Together these used 1.7 vCPU-hours."]}}